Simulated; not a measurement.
{"formula": "Tl2AgCuCl6", "space_group": "I4/mmm", "property": "magnetic ground state among collinear orders", "method": {"name": "r²SCAN+U+rVV10 (U = 3 eV on Cu)", "program": "dft", "known_error": "It can choose the wrong order, or give one to a crystal that really has none, and on three antiferromagnets of divalent Cu in our tests, r²SCAN with a U made the strongest coupling 1.3 to 1.9 times the measured one. Its competing phases and elements may have used any of our builds. Put on one zero, their energies agreed within 0.13 meV per atom in nine of ten, but about one magnetic run in fifty ended in another state."}, "notes": ["The moments are spins alone, and a site's is that within a sphere whose radius is about 0.4 of its atom's shortest bond.", "A label such as Cl2 counts that element's sites, in the structure's order.", "The values with spin–orbit coupling rest on a further run, with no atom moved and the spins started along c. All the others leave it out."], "caution": "Some of these results are doubtful; see the notes after them.", "values": {"magnetic_order": "antiferromagnetic", "kind_of_order_is_decided_in_this_method": true, "net_moment_μB_per_formula_unit": 0.0, "site_moments_μB": {"Ag": [0.07, -0.07], "Cu": [0.29, -0.29], "Cl2": 0.0}, "with_spin_orbit": {"sizes_of_spin_moments_μB": {"Cu": 0.32}}, "without_it_on_the_same_k_points": {"sizes_of_spin_moments_μB": {"Cu": 0.32}}, "list_of_orders": [{"order": "the ground state's order (spins opposed in all of the Cu–Cu pairs at 6.90 Å)", "energy_meV_per_magnetic_atom": -1.6}, {"order": "parallel spins", "energy_meV_per_magnetic_atom": 0}, {"order": "no moments", "energy_meV_per_magnetic_atom": 14.5}]}, "structure": {"cell": {"a": 6.899, "c": 10.056}, "sites": [["Tl", "4d", 0, 0.5, 0.25], ["Ag", "2a", 0, 0, 0], ["Cu", "2b", 0, 0, 0.5], ["Cl", "4e", 0, 0, 0.241], ["Cl", "8h", 0.2658, 0.2658, 0]], "relaxed_in": "r²SCAN+U+rVV10 (U = 3 eV on Cu)", "starting_structure": "a calculated one from the Alexandria database"}, "ground_state": {"method": "r²SCAN+U+rVV10", "program": "dft", "energy_above_hull_meV_per_atom": 28}, "notes_on_the_results": {"notes": ["By their coarse meshes of k-points, the list's energies can be several meV off.", "Spins are opposed in all of the Cu–Cu pairs at 6.90 Å and in half at 7.01 Å. The spins form alternating (110) layers, 4.9 Å apart.", "This is the lowest state found from seven collinear starts. The list's distances and energies, per Cu, are from rougher runs with fewer k-points, on the structure relaxed from parallel spins. With the two compared states relaxed and with the full k-points, this state lies 8.5 meV per Cu below parallel spins.", "In its magnetic order, a distortion strains the crystal by up to 0.8% and shifts atoms by up to 0.04 Å, which is averaged out in the structure that is given. Before that averaging, Cu has 6 Cl (2 at 2.26, 2 at 2.31 and 2 at 2.60 Å).", "The electrons with a U may settle in several states, and this is the lowest that a search found in this cell.", "The crystal comes out as a metal with its U, which suits insulators: a U favours moments, and an order of charges or orbitals that would open a gap can be missed."]}}